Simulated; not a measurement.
{"formula": "MgTaRu2", "space_group": "P4/mmm", "property": "optical response and colour of a metal", "method": {"name": "r²SCAN", "program": "dft", "known_error": "In our tests on 21 metals, its reflectance near 633 nm missed the measured one by 4 percentage points in the median, but by 19 to 28 in copper, TiN and AuAl₂, and in an earlier test by 38 in VN."}, "notes": ["The spectrum is that of independent particles, without local fields or spin–orbit coupling. The free electrons' damping isn't calculated, but taken as 0.1 eV. The transitions between bands are smeared by 0.1 eV, and their lifetimes, which would smooth peaks and dips, are left out.", "A reflectance is a flat surface's at normal incidence, and the colour is that of its mirror reflection in daylight. They and ε are means over polarisations. The film is free-standing and has that mean ε, and the sunlight is AM1.5G. The sphere is far smaller than the wavelength, and a value for a range is a mean over photon energy.", "The lowest plasmon is taken as the first energy at which ε₁ rises through zero with an ε₂ under 2, or under 5 if that zero is sharp. The strongest peak of energy loss can lie far higher. Over 8 eV ε₁ often grazes zero, so the plasmon can be many eV wide, and another zero could have counted. Its energy hasn't been tested against measurement."], "structure": {"cell": {"a": 3.129, "c": 6.252}, "sites": [["Mg", "1a", 0, 0, 0], ["Ta", "1b", 0, 0, 0.5], ["Ru", "2h", 0.5, 0.5, 0.26]], "relaxed_in": "r²SCAN", "starting_structure": "a calculated one from the Open Quantum Materials Database"}, "values": {"unscreened_plasma_energy_of_free_electrons_eV": 5.31, "least_unscreened_plasma_energy_over_polarisations_eV": 4.4, "polarisation_of_plasmon_and_onset": "across c", "lowest_plasmon_eV": 14.35, "interband_onset_eV": null, "reflectance_percent": {"450 nm": 55, "550 nm": 51, "633 nm": 48, "650 nm": 47}, "permittivity_at_633_nm": {"ε1": 17, "ε2": 19}, "interband_ε2": {"0.5 eV": 44, "0.75 eV": 20, "1 eV": 13, "1.25 eV": 9.6, "1.5 eV": 8.2, "2 eV": 20, "3 eV": 20, "5 eV": 15}, "colour_CIELAB": {"L*": 77, "a*": -1, "b*": -3, "C*": 3}, "sunlight_absorbed_by_an_opaque_piece_percent": 46, "daylight_through_a_10_nm_film_percent": 19, "width_of_hyperbolic_range_eV": 0.0, "absorption_of_a_small_sphere_in_water_um2_per_um3": {"400 to 700 nm": 9.1, "700 to 1350 nm": 7.9}, "mean_interband_ε2_from_800_to_2500_nm": 16}, "ground_state": {"method": "r²SCAN", "program": "dft", "energy_above_hull_meV_per_atom": 0, "magnetic_order": "none"}, "notes_on_the_results": {"notes": ["The free electrons' plasma energy is 5.31 eV (5.7 across c and 4.4 along c). The plasmon is given for light polarised across c, where the crystal conducts best. That polarisation's ε₁ first rises through zero at 1.37 eV, but with an ε₂ of 8.0 that is too damped to count as a plasmon. The lowest zero that is sharp, or has little loss, is the plasmon at 14.35 eV.", "Up to 8 eV, the mean ε₂ of the transitions between bands has a local peak of 25 at 2.6 eV. For light polarised across c, the ε₂ of the transitions between bands is already over 1 at 0.3 eV, the lowest energy that is looked at, so no onset is given. A clear window, in which it stays under 1 just above the plasmon, is looked for only where the plasmon lies under 5 eV.", "At 633 nm, depending on the polarisation, it reflects 47% across c and 51% along c, a contrast of 3 points by the unrounded values.", "Between 0.5 and 5 eV, a small sphere of it in water absorbs with its most prominent peak at 1.33 eV, where its cross-section for each volume is 14 μm² per μm³ and ε is −1.8 + 8.3i for the polarisation that absorbs most. By 5 eV that cross-section has risen further, to 37. The sphere's plasmon needs ε₁ near −3.5 and a small ε₂.", "From 4.08 eV to 4.77 eV, ε₁ is negative for one polarisation and positive for another, and that is the widest of several such stretches. But to count as hyperbolic it has to be larger in size than ε₂ in both, and no such range is 0.05 eV wide. Within that stretch it comes nearest at 4.18 eV, where ε is −1.6 + 17i across c and 1.8 + 18i along c."]}, "run_times": {"this_property": ["r²SCAN single point with independent-particle optics (4 atoms, 968 k-points, 35 empty bands, k·p interpolation between the k-points): 6.1 min on 4 vCPUs (Intel Xeon)."]}}